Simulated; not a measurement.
{"formula": "Au8ZnIn2", "space_group": "Immm", "property": "orbital make-up of the electronic states", "method": {"name": "r²SCAN, with Löwdin's projections of the states", "program": "our DFT code", "known_error": "In our tests on 61 crystals, our DFT code and VASP agreed within 0.05 eV on a centre and 1 point on a share nine times in ten, but another choice of orbitals often changes a share by 10 to 60% of itself, and typically moves a centre by 0.1 eV, or by 0.3 for an early metal's d and 0.7 for a metal's p."}, "notes": ["Our DFT code projects the states on free atoms' orbitals, made orthogonal by Löwdin's method, and our own script averages over energy, so counts and shares are approximate.", "A shell's centre is the mean energy of the middle 80% of its filled states, over all its element's atoms, and its marks are the means around their 10% and 90% points. Its count includes its share of the bonds, so a formally empty shell has one too.", "In our tests against measurement (in arXiv:1505.05245 and arXiv:2007.11150), r²SCAN put the d states of Zn and Cd 1.6 to 3.2 eV too high.", "Energies are from the Fermi level, and states are counted down to −12 eV, or −17 for Zn 3d, In 5s and In 5p. A shell may have gaps between its marks, so its centre is a mean and needn't be a level. Weight in a distant band can pull a mark far out, and the centre too.", "Densities of states are of both spins, and are converged to about 5%, except beside narrow peaks and in dips. Those at the Fermi level are averaged over about 0.1 eV, so beside a steep edge they take in its tail.", "These states are calculated without spin–orbit coupling, which would split Au 5d and In 5p."], "caution": "Some of these results are doubtful; see the notes after them.", "values": {"filled_shells": {"Au 5d": {"electrons_per_atom": 9.7, "centre_eV": -4.62, "lower_mark_eV": -6.4, "upper_mark_eV": -3.0}, "Zn 3d": {"electrons_per_atom": 10.0, "centre_eV": -7.79, "lower_mark_eV": -8.0, "upper_mark_eV": -6.4}, "In 5s": {"electrons_per_atom": 1.4, "centre_eV": -5.95, "lower_mark_eV": -8.7, "upper_mark_eV": -1.1}, "In 5p": {"electrons_per_atom": 2.3, "centre_eV": -3.82, "lower_mark_eV": -7.3, "upper_mark_eV": -0.6}}, "states_at_the_fermi_level_per_eV_per_atom": 0.28, "mean_states_per_eV_per_atom_in_ranges_from_the_fermi_level": {"−1.5 to 0 eV": 0.31, "−0.3 to 0 eV": 0.28, "0 to 0.3 eV": 0.27, "0 to 1.5 eV": 0.27}, "shares_at_the_fermi_level_percent": {"In 5p": 26, "Au 5d": 20, "In 5s": 9, "the rest": 44}, "states_at_the_fermi_level_per_eV_per_atom_of_its_element": {"Au 5d": 0.078, "Zn 3d": 0.006, "In 5s": 0.14, "In 5p": 0.41}}, "structure": {"cell": {"a": 4.317, "b": 7.479, "c": 12.824}, "sites": [["Au", "4g", 0, 0.2196, 0], ["Au", "4i", 0, 0, 0.1907], ["Au", "8l", 0, 0.2526, 0.3537], ["Zn", "2b", 0, 0.5, 0.5], ["In", "4j", 0.5, 0, 0.3497]], "relaxed_in": "r²SCAN", "starting_structure": "a calculated one from the Alexandria database"}, "ground_state": {"method": "r²SCAN", "program": "our DFT code", "energy_above_hull_meV_per_atom": 16, "magnetic_order": "none"}, "notes_on_the_results": {"notes": ["Within 1.5 eV of the Fermi level the density of states, per eV and atom and averaged over about 0.1 eV, is highest (0.34) at −0.80 eV. Within 1.5 eV of the Fermi level it is lowest (0.25) at +1.05 eV.", "The rest of the states lies in shells that aren't named, such as most elements' outer s, or in no orbital, as between the atoms. At the Fermi level it is so large that the named shells are a poor description. Most metals' empty p shells aren't projected on, so their neighbours' counts and shares take in part of that weight.", "The remaining notes are on the crystal's structure and ground state.", "The crystal's relaxation moved far from the starting structure."]}, "run_times": {"this_property": ["Our DFT code, r²SCAN single point with density of states (11 atoms, 9×9×9 k-mesh, 16×16×16 k-mesh for the density of states): 83 s on 16 vCPUs (AMD EPYC)."]}}